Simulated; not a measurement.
{"formula": "ZrZn2Si", "space_group": "P4/mmm", "property": "relaxed structure and formation energy", "method": {"name": "r²SCAN", "program": "dft", "known_error": "On alloys and other crystals with few anions or none in our tests, it missed measured formation enthalpies by 0.05 eV per atom and volumes by 1.5% on average. Its competing phases and elements may have used any of our builds. Put on one zero, their energies agreed within 0.13 meV per atom in nine of ten, but about one magnetic run in fifty ended in another state."}, "notes": ["A learned potential took the relaxation's first steps, and DFT finished it. No distortion of lower symmetry was looked for, except any that an order of spins or orbitals brings, so the crystal may be unstable against one.", "The hull is built from a list of measured and predicted phases of these elements, in the same method. Most of those were relaxed by a learned potential and then loosely by DFT, which in a few left the potential's cell as it was.", "In our tests the cohesive energies of 22 transition metals missed by 0.4 eV per atom on average, and a compound carries its elements' errors in proportion.", "The states at the Fermi level are averaged over about 0.1 eV.", "The formation energy is relative to ω-Zr (lower in r²SCAN than its usual form), hcp Zn and diamond Si.", "Our list of phases has no other structure of this formula, so none was compared."], "values": {"formation_energy_eV_per_atom": -0.41, "energy_above_hull_meV_per_atom": 81, "cohesive_energy_eV_per_atom": 3.74, "band_gap_eV": 0.0, "states_at_fermi_level_per_eV_per_atom": 0.24, "unenhanced_sommerfeld_coefficient_mJ_per_K2_per_mol_of_atoms": 0.57, "density_g_per_cm3": 6.59, "volume_Å3_per_atom": 15.76, "magnetic_order": "none", "dimensions_of_bonding": 3, "is_polar": false, "nearest_neighbours_Å": {"Zn–Zn": 2.76, "Zr–Si": 2.76}, "neighbours": {"Zr": "4 Si at 2.76 Å and 8 Zn at 2.84 Å [cuboctahedron]", "Zn": "4 Zn at 2.76 Å, 4 Zr at 2.84 Å and 4 Si at 2.84 Å [cuboctahedron]", "Si": "4 Zr at 2.76 Å and 8 Zn at 2.84 Å [cuboctahedron]"}, "shortest_distances_of_other_pairs_Å": {"Zr–Zr": 3.91, "Si–Si": 3.91}, "lowest_mixture_of_other_formulas": [{"formula": "ZrZn12", "space_group": "I4/mmm", "share_of_atoms": 0.542, "formation_energy_eV_per_atom": -0.151, "structure_is_from": "Alexandria"}, {"formula": "ZrSi", "space_group": "Cmcm", "share_of_atoms": 0.333, "formation_energy_eV_per_atom": -0.98, "structure_is_from": "the Materials Project"}, {"formula": "ZrSi2", "space_group": "Cmcm", "share_of_atoms": 0.125, "formation_energy_eV_per_atom": -0.658, "structure_is_from": "the Materials Project"}], "energy_above_that_mixture_meV_per_atom": 81}, "structure": {"cell": {"a": 3.906, "c": 4.133}, "sites": [["Zr", "1a", 0, 0, 0], ["Zn", "2e", 0, 0.5, 0.5], ["Si", "1c", 0.5, 0.5, 0]], "relaxed_in": "r²SCAN", "before_relaxation": {"source": "a calculated one from the Alexandria database", "space_group": "P4/mmm", "cell": {"a": 3.929, "c": 4.178}, "sites": [["Zr", "1a", 0, 0, 0], ["Zn", "2e", 0, 0.5, 0.5], ["Si", "1c", 0.5, 0.5, 0]]}}, "notes_on_the_results": {"notes": ["No lower state came from starting with parallel spins."]}, "run_times": {"relaxation_and_ground_state": ["The learned potential PET-MAD, first guess at the structure, which DFT may not use (4 atoms): 16 s on 4 vCPUs (AMD EPYC).", "r²SCAN single point, 4 runs (4 atoms): from 5 s (490 k-points, light settings) to 8 s (490 k-points, spin-polarised, light settings) on 4 vCPUs (AMD EPYC), summing to 27 s.", "r²SCAN relaxation (4 atoms, 588 k-points, 6 steps): 10 s on 4 vCPUs (AMD EPYC).", "r²SCAN relaxation (4 atoms, 3,168 k-points, 5 steps): 29 s on 16 vCPUs (Intel Xeon).", "r²SCAN single point with band energies (4 atoms, 686 k-points, bands at 307 k-points): 10 s on 4 vCPUs (AMD EPYC).", "Together these used 12 vCPU-minutes."]}}